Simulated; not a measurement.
{"formula": "Co2Si(P2O7)2", "space_group": "C2/c", "property": "band gap", "method": {"name": "HSE06, without phonons or spin–orbit coupling", "program": "dft", "known_error": "In our tests on 44 magnetic insulators of 3d metals, HSE06 missed the measured gap, mostly an edge of absorption, by 0.7 eV on average, and was usually too wide."}, "notes": ["Excitations within a partly filled d shell can absorb light far below this gap.", "Coordinates of k are in the reciprocal axes of the conventional cell.", "The remaining notes are on the crystal's structure and ground state.", "r²SCAN+U can choose the wrong magnetic order, or give one to a crystal that really has none."], "structure": {"cell": {"a": 16.95, "b": 4.956, "c": 12.269, "beta": 103.25}, "sites": [["Co", "8f", 0.2466, 0.1489, 0.1305], ["Si", "4e", 0, 0.8418, 0.25], ["P", "8f", 0.1249, 0.3658, 0.6339], ["P", "8f", 0.1359, 0.1682, 0.414], ["O", "8f", 0.0445, 0.3488, 0.6762], ["O", "8f", 0.0644, 0.0321, 0.33], ["O", "8f", 0.094, 0.2194, 0.516], ["O", "8f", 0.1426, 0.3449, 0.1179], ["O", "8f", 0.1538, 0.4311, 0.3663], ["O", "8f", 0.1924, 0.1962, 0.7039], ["O", "8f", 0.2048, 0.0269, 0.953]], "relaxed_in": "r²SCAN+U (U = 2.3 eV on Co)", "starting_structure": "a measured one from the Crystallography Open Database"}, "values": {"band_gap_eV": 4.92, "gap_type": "direct", "valence_top_at": "zone-boundary point k = (0.5, 0.5, −0.5)", "conduction_bottom_at": "zone-boundary point k = (0.5, 0.5, −0.5)", "least_direct_gap_eV": 4.92, "sizes_of_the_largest_moments_within_atomic_spheres_μB": {"Co": 2.62}}, "ground_state": {"method": "r²SCAN+U", "program": "dft", "energy_above_hull_meV_per_atom": 0, "band_gap_eV": 3.75, "magnetic_order": "antiferromagnetic"}, "run_times": {"this_property": ["HSE06 single point with band energies (42 atoms, 15 k-points, bands at 1 k-point, spin-polarised): 84 s on 16 vCPUs (AMD EPYC 9R45)."]}}